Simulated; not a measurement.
{"formula": "NiZn5", "space_group": "P-62m", "property": "optical response and colour of a metal", "method": {"name": "r²SCAN", "program": "dft", "known_error": "In our tests on 21 metals, its reflectance near 633 nm missed the measured one by 4 percentage points in the median, but by 19 to 28 in copper, TiN and AuAl₂, and in an earlier test by 38 in VN."}, "notes": ["The spectrum is that of independent particles, without local fields or spin–orbit coupling. The free electrons' damping isn't calculated, but taken as 0.1 eV. The transitions between bands are smeared by 0.1 eV, and their lifetimes, which would smooth peaks and dips, are left out.", "A reflectance is a flat surface's at normal incidence, and the colour is that of its mirror reflection in daylight. They and ε are means over polarisations. The film is free-standing and has that mean ε, and the sunlight is AM1.5G. The sphere is far smaller than the wavelength, and a value for a range is a mean over photon energy. The dip is the lowest clear local minimum from 390 to 750 nm, and its place is only rough.", "The lowest plasmon is taken as the first energy at which ε₁ rises through zero with an ε₂ under 2, or under 5 if that zero is sharp. The strongest peak of energy loss can lie far higher. Over 8 eV ε₁ often grazes zero, so the plasmon can be many eV wide, and another zero could have counted. Its energy hasn't been tested against measurement."], "values": {"unscreened_plasma_energy_of_free_electrons_eV": 7.5, "least_unscreened_plasma_energy_over_polarisations_eV": 7.34, "polarisation_of_plasmon_and_onset": "none, as they are those of the mean ε", "interband_onset_eV": null, "reflectance_percent": {"450 nm": 67, "550 nm": 54, "633 nm": 44, "650 nm": 47}, "permittivity_at_633_nm": {"ε1": 1.5, "ε2": 14}, "dip_in_reflectance": {"wavelength_nm": 630, "reflectance_percent": 44}, "interband_ε2": {"0.5 eV": 67, "0.75 eV": 34, "1 eV": 25, "1.25 eV": 17, "1.5 eV": 12, "2 eV": 14, "3 eV": 17, "5 eV": 6.4}, "colour_CIELAB": {"L*": 78, "a*": -4, "b*": -12, "C*": 12}, "sunlight_absorbed_by_an_opaque_piece_percent": 31, "daylight_through_a_10_nm_film_percent": 20, "absorption_of_a_small_sphere_in_water_um2_per_um3": {"400 to 700 nm": 11, "700 to 1350 nm": 4.9}, "mean_interband_ε2_from_800_to_2500_nm": 28}, "structure": {"cell": {"a": 4.636, "c": 4.199}, "sites": [["Ni", "1a", 0, 0, 0], ["Zn", "2c", "1/3", "2/3", 0], ["Zn", "3g", 0.322, 0, 0.5]], "relaxed_in": "r²SCAN", "starting_structure": "a calculated one from the Alexandria database"}, "ground_state": {"method": "r²SCAN", "program": "dft", "energy_above_hull_meV_per_atom": 58, "magnetic_order": "none"}, "notes_on_the_results": {"notes": ["The free electrons' plasma energy is 7.50 eV (7.3 across c and 7.8 along c). The mean ε₁ first rises through zero at 1.92 eV, but with an ε₂ of 13 that is too damped to count as a plasmon. The lowest zero that is sharp, or has little loss, is the plasmon at 14.16 eV.", "Up to 8 eV, the mean ε₂ of the transitions between bands has a local peak of 32 at 2.5 eV. It is already over 1 at 0.3 eV, the lowest energy that is looked at, so no onset is given. A clear window, in which it stays under 1 just above the plasmon, is looked for only where the plasmon lies under 5 eV.", "At 633 nm, by axis, ε is 2.6 + 11i across c and −0.65 + 19i along c. Depending on the polarisation, it reflects 40% across c and 54% along c, a contrast of 14 points.", "Between 0.5 and 5 eV, a small sphere of it in water absorbs with its most prominent peak at 1.87 eV, where its cross-section for each volume is 16 μm² per μm³ and ε is −2.4 + 10i for the polarisation that absorbs most. By 5 eV that cross-section has risen further, to 56. The sphere's plasmon needs ε₁ near −3.5 and a small ε₂.", "From 2.29 eV to 2.49 eV, ε₁ is negative for one polarisation and positive for another, and that is the widest of several such stretches. But to count as hyperbolic it has to be larger in size than ε₂ in both, and no such range is 0.05 eV wide. Within that stretch it comes nearest at 2.42 eV, where ε is 4.8 + 33i across c and −3.6 + 28i along c."]}, "run_times": {"this_property": ["r²SCAN single point with independent-particle optics (6 atoms, 1,100 k-points, 31 empty bands): 9.6 min on 4 vCPUs (AMD EPYC)."]}}